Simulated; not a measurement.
{"formula": "Pd6Cu2Al", "space_group": "Fmmm", "property": "optical response and colour of a metal", "method": {"name": "r²SCAN", "program": "dft", "known_error": "In our tests on 21 metals, its reflectance near 633 nm missed the measured one by 4 percentage points in the median, but by 19 to 28 in copper, TiN and AuAl₂, and in an earlier test by 38 in VN."}, "notes": ["The spectrum is that of independent particles, without local fields or spin–orbit coupling. The free electrons' damping isn't calculated, but taken as 0.1 eV. The transitions between bands are smeared by 0.1 eV, and their lifetimes, which would smooth peaks and dips, are left out.", "A reflectance is a flat surface's at normal incidence, and the colour is that of its mirror reflection in daylight. They and ε are means over polarisations. The film is free-standing and has that mean ε, and the sunlight is AM1.5G. The sphere is far smaller than the wavelength, and a value for a range is a mean over photon energy.", "r²SCAN puts the filled d bands of Cu too high, so any transitions from them begin too low, in a true metal by some tenths of an eV.", "The lowest plasmon is taken as the first energy at which ε₁ rises through zero with an ε₂ under 2, or under 5 if that zero is sharp."], "values": {"unscreened_plasma_energy_of_free_electrons_eV": 6.03, "least_unscreened_plasma_energy_over_polarisations_eV": 5.91, "polarisation_of_plasmon_and_onset": "none, as they are those of the mean ε", "lowest_plasmon_eV": null, "interband_onset_eV": null, "reflectance_percent": {"450 nm": 54, "550 nm": 60, "633 nm": 64, "650 nm": 65}, "permittivity_at_633_nm": {"ε1": -9.3, "ε2": 17}, "interband_ε2": {"0.5 eV": 36, "0.75 eV": 30, "1 eV": 29, "1.25 eV": 27, "1.5 eV": 24, "2 eV": 16, "3 eV": 9.7, "5 eV": 5.4}, "plasmonic_quality_−ε1/ε2_at_633_nm": 0.56, "colour_CIELAB": {"L*": 82, "a*": 1, "b*": 6, "C*": 6}, "sunlight_absorbed_by_an_opaque_piece_percent": 34, "daylight_through_a_10_nm_film_percent": 29, "width_of_hyperbolic_range_eV": 0.0, "absorption_of_a_small_sphere_in_water_um2_per_um3": {"400 to 700 nm": 21, "700 to 1350 nm": 4.8}, "mean_interband_ε2_from_800_to_2500_nm": 28}, "structure": {"cell": {"a": 4.039, "b": 10.328, "c": 12.026}, "sites": [["Pd", "8h", 0, 0.3482, 0], ["Pd", "16m", 0, 0.1569, 0.1643], ["Cu", "8i", 0, 0, 0.3282], ["Al", "4a", 0, 0, 0]], "relaxed_in": "r²SCAN", "starting_structure": "a calculated one from the Alexandria database"}, "ground_state": {"method": "r²SCAN", "program": "dft", "energy_above_hull_meV_per_atom": 0, "magnetic_order": "none"}, "notes_on_the_results": {"notes": ["The free electrons' plasma energy is 6.03 eV (6.1 along a, 5.9 along b and 6.1 along c). The mean ε₁ first rises through zero at 7.00 eV, but with an ε₂ of 3.1 that is too damped to count as a plasmon. With such a loss a zero counts only if its width is under a fifth of its energy, and this one's width is more than that energy. The mean ε has no plasmon up to 24 eV.", "The mean ε₂ of the transitions between bands is already over 1 at 0.3 eV, the lowest energy that is looked at, so no onset is given.", "The absorption of a small sphere of it in water has no strong, clear peak between 0.5 and 5 eV, but rises to 80 μm² per μm³ by 5 eV. The sphere's plasmon needs ε₁ near −3.5 and a small ε₂.", "From 6.96 eV to 7.05 eV, ε₁ is negative for one polarisation and positive for another. But to count as hyperbolic it has to be larger in size than ε₂ in both, and no such range is 0.05 eV wide. Within that stretch it comes nearest at 6.99 eV, where ε is −0.03 + 3.3i along a, 0.03 + 3.0i along b and −0.01 + 3.1i along c."]}, "run_times": {"this_property": ["r²SCAN single point with independent-particle optics (9 atoms, 648 k-points, 147 bands, k·p interpolation between the k-points): 3.0 min on 4 vCPUs (AMD EPYC)."]}}